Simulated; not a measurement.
{"formula": "Sr6NiAu2", "space_group": "R-3", "property": "magnetic moments under pressure", "method": {"name": "r²SCAN, from cells of slightly less and more volume with the shape and atoms relaxed, at 0 K", "program": "dft", "known_error": "In our tests of r²SCAN on three strongly magnetic metals, the net moment's fall with pressure was within 12% of the measured one in two of them, but three times too small in YFe₂, and in 29 crystals whose d ln m/d ln V was 1 or more, another meta-GGA found no magnetic order in half, and typically differed by a factor of two in the rest."}, "notes": ["The values leave out spin–orbit coupling."], "caution": "The crystal's structure or ground state is in some doubt; see the notes after the results.", "values": {"log_moment_slope_with_log_volume": 2.3, "hydrostatic_bulk_modulus_GPa": 17.1}, "structure": {"cell": {"a": 7.636, "c": 21.524}, "sites": [["Sr", "18f", -0.0028, 0.3177, 0.0816], ["Ni", "3a", 0, 0, 0], ["Au", "6c", 0, 0, 0.1708]], "relaxed_in": "r²SCAN", "starting_structure": "a calculated one from the Alexandria database"}, "ground_state": {"method": "r²SCAN", "program": "dft", "energy_above_hull_meV_per_atom": 87, "magnetic_order": "ferromagnetic", "kind_of_order_is_decided_in_this_method": false}, "notes_on_the_results": {"notes": ["With 2% less and more volume (steps of 0.02 in ln V), and the shape and atoms relaxed, in the same magnetic order, the pressure changes by +0.35 and −0.33 GPa, which is a bulk modulus of 17.1 GPa. Each 1% of volume changes a by 0.36% and c by 0.27%.", "The integral of the spin density's size, which is 0.12 μB per atom, changes by −4.50% when squeezed and by +4.69% when stretched, so d ln m/d ln V is 2.30. The net moment changes by +0.003 and −0.003 μB per formula unit.", "The remaining notes are on the crystal's structure and ground state.", "The magnetic order is undecided, since no order with opposed spins was tried. DFT often gives a metal weak moments that the real one lacks, so this one's may not be real."]}, "run_times": {"this_property": ["r²SCAN relaxation in a fixed cell, 5 runs (9 atoms, 320 k-points, spin-polarised): from 44 s (1 step) to 2.9 min (3 steps) on 16 vCPUs (Intel Xeon), summing to 7.9 min."]}}